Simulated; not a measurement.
{"property": "XPS core-level shifts at a defect", "host": "zinc-blende ZnSe", "formula": "ZnSe", "space_group": "F-43m", "defect": "Ge on a site of Zn", "symbol": "Ge_Zn(0)", "charge": 0, "series": ["Core-level shifts of the host's atoms around a guest on a site of Zn in zinc-blende ZnSe"], "method": "Every value is calculated by DFT, and not measured, in the plane-wave PAW program VASP 6.6.1. The cell has 216 sites, on a lattice from r²SCAN in our DFT code, with one mean-value k-point, a cutoff of 410 eV, a finer grid for the density than usual and the PAW files Ge_d_GW, Se_GW and Zn. The start is the lowest state of this charge in an earlier search of many sites, shapes and spins, in r²SCAN and HSE06. Its relaxation is in the meta-GGA r²SCAN, as a closed shell. That state's bonds, charges and core levels are used to choose at most three atoms, within 5.5 Å of the defect. On that structure, r²SCAN, the screened hybrid HSE06 and the GGA PBEsol give each one's binding energy as the difference of two total energies (ΔSCF), without and with a whole core hole. Its electron leaves the cell, the valence electrons relax, and the atoms and the other core electrons are held. The hole has no spin, and there is no spin–orbit coupling. Such an energy holds a constant of the PAW file, so only its shift is given, from a reference in the same supercell. Our own code aligns each cell with the perfect one by its far atoms' core levels, and takes out the potential of a charged defect's images, as Kumagai and Oba's point charges (Phys. Rev. B 89, 195205) in the crystal's calculated static permittivity. Bader charges are from critic2, with the smooth valence density summed in the whole density's basins, so they can differ from all-electron ones. The warm-ups start from neutral atoms' density, which in a charged cell draws a harmless warning from VASP's mixer (BRMIX).", "definitions": "A positive shift is to a higher binding energy. It's that between two peaks of one sample, with one Fermi level, in the limit of few defects. A defect that moves the Fermi level also moves all the peaks together, which isn't counted. A charged defect's own potential is counted, with no screening by free carriers or by a nearby defect of the other sign. The initial-state part is from the Kohn–Sham core level in the ground state, and the screening part is the rest, which is negative where the electrons screen the hole better than at the reference. The final state is the one that an SCF with a closed shell reached, and there are no satellites, widths or intensities. Few atoms lie beside a dilute defect, so a shift doesn't show that its peak could be seen. A small v is a vacancy.", "lab_check": "This method missed its lab check, whose mark was a mean miss of 25%. On 36 shifts of a host's atom with one or two known bonds changed, r²SCAN's mean miss was 0.63 eV, or 56% of the measured shifts' mean size (59% in HSE06 and 52% in PBEsol). Of the 34 that were measured at 0.3 eV or more, it gave 33 the right sign and 1 almost no shift, but it gave the smaller shift of Si–H in silicon the wrong sign. All are lines of O, C, Si, Ge or As, so no metal's line was checked, and none was measured at a lone defect in a bulk crystal. They are of the same bond at a surface, at an interface or in a film, where its strain, screening and charge differ. Our shift was too large in 13 of the 14 where our defect was charged (mostly O–H), and too small in 15 of the 22 where it was neutral. On 6 shifts between two forms of a guest, mostly in heavily doped or implanted samples, r²SCAN's mean miss was 2.55 eV (89%), with every sign right. Most of that miss is from two shifts in SiO₂ between forms of opposite charge, which it made about 2.5 times too large.", "known_error": "In our tests in r²SCAN, a cell about twice as large moved 35 shifts at 16 charged defects by a mean 0.02 eV (1.5% of their mean size) and at most 0.08, and 12 shifts at 6 neutral ones by a mean 0.04 eV (6%) and at most 0.15, at a deep defect in silicon. A cutoff of 600 eV with harder PAW files for the light elements moved 20 shifts by a mean 0.01 eV (0.7%). Like atoms' core levels in the perfect cells differ by up to 0.04 eV, and mostly by under 0.01, so a shift of under 0.1 eV means little. Searching 47 defects again, with three times the random moves, found a state that was over 0.1 eV lower at 5 of their 154 stable charges (3%), all in oxides.", "notes": ["Ge's own line isn't given, as this defect is the reference for Ge's other forms in this crystal."], "lines": [{"line": "Se 3d", "atom": "Se5", "which": "the Se whose bonds the defect changes most, or one of several such, which is on or near a site of its own, 2.7 Å from the nearest part of the defect", "neighbours_in_r²SCAN": "3 Zn at 2.44 Å and 1 Ge at 2.67 Å", "Bader_charge_in_r²SCAN_e": -0.8, "against": "the line of Se in the perfect crystal", "shift_eV": {"r²SCAN": -0.33, "HSE06": -0.34, "PBEsol": -0.29}, "agreement_between_methods": "The three methods agree on the sign. They span 0.05 eV, or 16% of their mean size.", "parts_in_r²SCAN_eV": {"initial_state": -0.12, "screening": -0.21}, "alignment_and_images_included_in_r²SCAN_eV": 0.01, "reference_sites_in_r²SCAN": [{"neighbours": "4 Zn at 2.45 Å", "Bader_charge_e": -0.81}]}, {"line": "Zn 2p", "atom": "Zn15", "which": "of the Zn at and around the defect, the one with the largest initial-state shift, which is on or near a site of its own, 4.1 Å from the nearest part of the defect", "neighbours_in_r²SCAN": "4 Se at 2.44 to 2.45 Å", "Bader_charge_in_r²SCAN_e": 0.81, "against": "the line of Zn in the perfect crystal", "shift_eV": {"r²SCAN": -0.02, "HSE06": -0.02, "PBEsol": -0.01}, "agreement_between_methods": "The three methods agree that it's within 0.1 eV of zero. They span 0.01 eV.", "parts_in_r²SCAN_eV": {"initial_state": 0.01, "screening": -0.03}, "alignment_and_images_included_in_r²SCAN_eV": 0.01, "reference_sites_in_r²SCAN": [{"neighbours": "4 Se at 2.45 Å", "Bader_charge_e": 0.81}]}], "structure_in_r²SCAN": {"shape": "One Ge lies on a 4-fold site of Zn, with 4 Se at 2.67 Å.", "largest_force_eV_per_Å": 0.03, "triplet_above_the_closed_shell_at_this_structure_and_k_point_eV": 1.63, "nearest_and_most_shifted_atoms": {"columns": "atom, x, y and z (Å from the defect's middle), Bader charge (e), and initial-state shift (eV; Se 3d and Zn 2p) from its own site in the perfect crystal, or for one of the defect's own atoms from its reference", "rows": ["Ge1 0.000 0.000 0.000 +0.74 –", "Se2 -1.540 -1.540 1.538 -0.79 -0.08", "Se3 -1.564 1.533 -1.533 -0.80 -0.11", "Se4 1.532 -1.564 -1.535 -0.80 -0.11", "Se5 1.534 1.534 1.563 -0.80 -0.12", "Zn6 2.866 2.866 0.012 +0.81 +0.01", "Zn7 -0.014 2.866 -2.867 +0.81 +0.01", "Zn8 2.865 -0.014 -2.868 +0.81 +0.01", "Zn9 -0.013 2.870 2.892 +0.81 +0.00", "Zn10 2.871 -0.013 2.892 +0.81 +0.00", "Zn11 2.870 -2.894 0.010 +0.81 +0.01", "Zn12 -2.894 -0.013 -2.871 +0.81 +0.01", "Zn13 -2.895 2.871 0.011 +0.81 +0.00", "Zn14 -0.013 -2.895 -2.872 +0.81 +0.00", "Zn15 -0.008 -2.886 2.884 +0.81 +0.01", "Zn16 -2.887 -0.008 2.883 +0.81 +0.01", "Se17 4.238 1.406 -1.408 -0.81 +0.02", "Se18 1.406 4.239 -1.408 -0.81 +0.02", "Se19 1.405 1.406 -4.240 -0.81 +0.02", "Se20 -1.429 -4.265 -1.410 -0.81 +0.02"]}, "primitive_cell_Å": ["2.8333 -2.8333 0.0000", "-2.8333 0.0000 -2.8333", "2.8333 2.8333 0.0000"], "supercell_matrix": [[-3, 0, 3], [-3, 0, -3], [-3, -6, -3]], "nearest_image_Å": 17}, "run_times": ["r²SCAN relaxation in VASP, with core levels and a triplet's single point (216 atoms): 3,306 s on 16 vCPUs (AMD EPYC).", "r²SCAN relaxation of the perfect cell in VASP, with core levels (216 atoms): 1,062 s on 16 vCPUs (Intel Xeon).", "r²SCAN single point in VASP, and its Bader charges in critic2, 2 runs (216 atoms): 980 to 1,583 s each on 16 vCPUs (AMD EPYC).", "r²SCAN single points without a core hole and with each, in VASP, from a semilocal warm-up, 3 runs (216 atoms): 1,565 to 3,200 s each on 16 vCPUs (AMD EPYC, Intel Xeon).", "HSE06 single point without a core hole, in VASP, from a semilocal warm-up, 2 runs (216 atoms): 6,850 to 8,204 s each on 16 vCPUs (Intel Xeon).", "HSE06 single point with a core hole, in VASP, from a semilocal warm-up, 4 runs (216 atoms): 5,053 to 7,782 s each on 16 vCPUs (AMD EPYC, Intel Xeon).", "PBEsol single points without a core hole and with each, in VASP, from a semilocal warm-up, 3 runs (216 atoms): 1,057 to 1,500 s each on 16 vCPUs (AMD EPYC, Intel Xeon).", "PBEsol single point without a core hole, in VASP, from a semilocal warm-up (216 atoms): 581 s on 16 vCPUs (Intel Xeon)."]}